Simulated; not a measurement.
{"formula": "SrAgAu", "space_group": "P-6m2", "property": "optical response and colour of a metal", "method": {"name": "r²SCAN", "program": "dft", "known_error": "In our tests on 21 metals, its reflectance near 633 nm missed the measured one by 4 percentage points in the median, but by 19 to 28 in copper, TiN and AuAl₂, and in an earlier test by 38 in VN."}, "notes": ["The spectrum is that of independent particles, without local fields or spin–orbit coupling. The free electrons' damping isn't calculated, but taken as 0.1 eV. The transitions between bands are smeared by 0.1 eV, and their lifetimes, which would smooth peaks and dips, are left out.", "A reflectance is a flat surface's at normal incidence, and the colour is that of its mirror reflection in daylight. They and ε are means over polarisations. The film is free-standing and has that mean ε, and the sunlight is AM1.5G. The sphere is far smaller than the wavelength, and a value for a range is a mean over photon energy.", "r²SCAN puts the filled d bands of Ag and Au too high, so any transitions from them begin too low, in a true metal by some tenths of an eV.", "The lowest plasmon is taken as the first energy at which ε₁ rises through zero with an ε₂ under 2, or under 5 if that zero is sharp. The strongest peak of energy loss can lie far higher."], "caution": "The crystal's structure or ground state is in some doubt; see the notes after the results.", "values": {"unscreened_plasma_energy_of_free_electrons_eV": 5.03, "least_unscreened_plasma_energy_over_polarisations_eV": 3.97, "polarisation_of_plasmon_and_onset": "across c", "lowest_plasmon_eV": 7.91, "interband_onset_eV": null, "reflectance_percent": {"450 nm": 64, "550 nm": 60, "633 nm": 53, "650 nm": 52}, "permittivity_at_633_nm": {"ε1": -6.5, "ε2": 15}, "interband_ε2": {"0.5 eV": 44, "0.75 eV": 19, "1 eV": 6.8, "1.25 eV": 5.9, "1.5 eV": 13, "2 eV": 14, "3 eV": 3.1, "5 eV": 4.0}, "plasmonic_quality_−ε1/ε2_at_633_nm": 0.44, "colour_CIELAB": {"L*": 81, "a*": -5, "b*": -4, "C*": 6}, "sunlight_absorbed_by_an_opaque_piece_percent": 39, "daylight_through_a_10_nm_film_percent": 35, "width_of_hyperbolic_range_eV": 0.0, "absorption_of_a_small_sphere_in_water_um2_per_um3": {"400 to 700 nm": 35, "700 to 1350 nm": 12}, "mean_interband_ε2_from_800_to_2500_nm": 15}, "structure": {"cell": {"a": 4.75, "c": 3.974}, "sites": [["Sr", "1a", 0, 0, 0], ["Ag", "1d", "1/3", "2/3", 0.5], ["Au", "1f", "2/3", "1/3", 0.5]], "relaxed_in": "r²SCAN", "starting_structure": "a calculated one from the Alexandria database"}, "ground_state": {"method": "r²SCAN", "program": "dft", "energy_above_hull_meV_per_atom": 17, "magnetic_order": "none"}, "notes_on_the_results": {"notes": ["The free electrons' plasma energy is 5.03 eV (5.5 across c and 4.0 along c). The plasmon is given for light polarised across c, where the crystal conducts best. That polarisation's ε₁ first rises through zero at 1.33 eV, but with an ε₂ of 10 that is too damped to count as a plasmon. The lowest zero that is sharp, or has little loss, is the plasmon at 7.91 eV. By axis, the lowest plasmons are: 7.91 eV (a zero at 1.33 eV is too damped) across c and 1.58 eV along c.", "Up to 8 eV, the mean ε₂ of the transitions between bands has local peaks of 44 at 0.5 eV, 20 at 1.7 eV and 5.4 at 4.3 eV. For light polarised across c, the ε₂ of the transitions between bands is already over 1 at 0.3 eV, the lowest energy that is looked at, so no onset is given. A clear window, in which it stays under 1 just above the plasmon, is looked for only where the plasmon lies under 5 eV.", "At 633 nm, by axis, ε is −12 + 19i across c and 5.1 + 5.0i along c. Depending on the polarisation, it reflects 68% across c and 24% along c, a contrast of 43 points by the unrounded values.", "Between 0.5 and 5 eV, a small sphere of it in water absorbs with its most prominent peak at 2.97 eV, where its cross-section for each volume is 129 μm² per μm³ and ε is −3.5 + 1.8i for the polarisation that absorbs most. The sphere's plasmon needs ε₁ near −3.5 and a small ε₂.", "From 4.25 eV to 6.61 eV, ε₁ is negative for one polarisation and positive for another, and that is the widest of several such stretches. But to count as hyperbolic it has to be larger in size than ε₂ in both, and no such range is 0.05 eV wide. Within that stretch it comes nearest at 5.00 eV, where ε is −1.5 + 4.1i across c and 1.4 + 3.8i along c.", "The remaining notes are on the crystal's structure and ground state.", "The crystal lies 17 meV per atom above another structure of this formula, one built by analogy with a form of SrAuIn, in space group Pnma."]}, "run_times": {"this_property": ["r²SCAN single point with independent-particle optics (3 atoms, 891 k-points, 53 bands, k·p interpolation between the k-points): 25 s on 4 vCPUs (AMD EPYC)."]}}